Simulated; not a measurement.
{"step": "O2* → 2 O*", "covered_by": "CO*, 10 in the cell, or 9.9 a nm²", "face": "Rh(111)", "about": "Part of a network of reactions for the thermal atomic layer deposition of Rh on itself. The slab was cut from the crystal at rev-vdW-DF2's lattice (a = 3.811 Å), and is 6.6 Å thick, with its lowest 50% of atoms held. In rev-vdW-DF2's tests of this slab with Cl, CO and an adatom, a finer k-mesh than the energies' moved an energy of adsorption by up to 0.01 eV (0.6%), a wider cell (where the site was the same) by 0.04 eV (2.1%), and more held layers by 0.06 eV (3.0%), where the percentages are of those energies' mean size. The clean slab has no moment in rev-vdW-DF2, but r²SCAN+rVV10 has a magnetic state that is 3 meV an atom lower, which isn't used.", "method": "Plane-wave PAW DFT in our DFT code. rev-vdW-DF2 made the structures and vibrations, from starts that learned potentials proposed, and r²SCAN+rVV10, optB88-vdW and RPBE are single points on those structures. optB88-vdW is close kin to rev-vdW-DF2, so their agreement shows little. RPBE has no dispersion, so it binds large fragments too weakly, to the slab and to each other. A star marks what is adsorbed. Energies are electronic, with no zero-point energy unless they say so. PET-MAD ran with D3 dispersion. The slab is Rh64, with its lowest 32 atoms held, in a cell of 1.01 nm² by 22.5 Å, with a dipole correction. Its k-mesh is 2×2 shifted for structures and 3×3 shifted for energies, which are extrapolated from a Gaussian smearing of 0.2 eV. Each energy had a search for lower electronic states. rev-vdW-DF2's also tested for a magnet, and the other methods have spin only where it found one. In a bond or a structure the slab's atoms are marked (s) and the layer's (l), and z is from the slab's highest atom under the layer alone. Atoms count as bonded within 1.22 times the sum of their covalent radii plus 0.1 Å, and hollows of different stacking aren't told apart. Wavenumbers are with the slab held still, so by the reduced mass the stretch of a bond to one of its atoms is too low, by up to about half where that atom is much the lighter. The layer is held still too, so the stretch of a heavy atom's bond to one of its light atoms can be several times too low. The layer's copies are spectators, and whatever the equation names is added to them. Every structure has that same count, which stay whole on the slab but are arranged anew, and its energy is taken against the layer alone, as its own search arranged it, which needn't be the lowest way. What is added can squeeze the spectators into the rest of a small cell, which can cost more than on a wide face at this coverage. Only a metal atom that is added, bare or in a complex, may bond to spectators, and not if one of its ligands is their like. Any other bond to one counts as another species, and so as another step. Whether such a layer would form, or last at a process's temperature, isn't tested here. Each reactant and product is at its lowest found, in a cell of its own with the whole layer. But O2* was sought by landing the free molecule, so a lower form may lie behind a barrier. A path may pass through such a form, and the values still count from the given one.", "the_layer_alone_in_rev-vdW-DF2": {"copies_by_their_bonds": {"C to 3 Rh": 6, "C to 2 Rh": 2, "C to 1 Rh": 2}}, "search": "The learned potential PET-MAD began 18 scans and 40 guesses with the bonds half made, tried tops in 112 further arrangements of the spectators, and refined the lowest. DFT tried 3 of its lowest paths, and a lower one may exist. Moves between sites, of the spectators too, are taken to be faster than the step.", "known_errors": ["Against 15 barriers of small molecules on Ru, Rh, Ir and NiAl, derived from measurements (three are those of functionals that match molecular beams, one of them RPBE), the mean absolute error was 0.41 eV (46% of the mean size) in rev-vdW-DF2, 0.50 (55%) in r²SCAN+rVV10, 0.35 (39%) in optB88-vdW and 0.16 (18%) in RPBE. On average rev-vdW-DF2 put the 7 from the gas 0.56 eV (77%) too low, the 5 splittings on the surface 0.29 eV (31%) too low and the 3 recombinations 0.28 eV (22%) too high. In rev-vdW-DF2, 29 differences between them of over 0.2 eV (0.87 on average) were 58% off, and 86% had the right sign. So rev-vdW-DF2 missed our pass mark (0.2 eV and 25%, with differences under 50% off and 85% right in sign). RPBE met it. Trends between faces are barely tested. No measured case had a halogen, a precursor or a large ligand, or was on Mo or a silicide.", "That check is of clean faces. Among spectators only two values were checked, water's binding among O on Ru and CO's barrier to burning among O on Rh (with 0.44 of a layer, against the measured 0.5), and the mean absolute error was 0.18 eV (20% of the mean size) in rev-vdW-DF2, 0.33 (37%) in r²SCAN+rVV10, 0.18 (21%) in optB88-vdW and 0.27 (30%) in RPBE. These are too few for a pass.", "A lower arrangement may exist. A fragment that is no step's reactant has seldom had such a start.", "Of 161 random states and tops on covered faces, a search twice as long from another seed found one lower by over 0.1 eV for 29 (18%), by 1.12 eV at most, and only a higher one for 25. It found one for 1 of the 2 that had none.", "In 14 random cases with no spin in the narrower cells, VASP's r²SCAN+rVV10 gave the saddles' heights over their two ends within 0.008 eV of this program's on average (1.0% of their mean size), and 0.04 eV at worst."], "outcome": "The top is a saddle that was converged on DFT's forces, with a negative curvature along its mode. DFT relaxations from its two sides gave the structures before and after it. Those could stop at 0.05 eV/Å, so either may be a shelf and no true minimum.", "top_above_the_reactants_eV": {"covered": {"rev-vdW-DF2": 0.18, "r²SCAN+rVV10": 0.27, "optB88-vdW": 0.16, "RPBE": 0.22, "range": "0.11 eV, 53% of their mean size (0.11 eV without RPBE)"}, "clean": {"rev-vdW-DF2": 0.09, "r²SCAN+rVV10": 0.15, "optB88-vdW": 0.08, "RPBE": 0.11}}, "top_above_the_free_molecule_eV": {"covered": {"rev-vdW-DF2": -0.86, "r²SCAN+rVV10": -0.82, "optB88-vdW": -0.94, "RPBE": 0.32, "range": "1.26 eV, 171% of their mean size (0.12 eV without RPBE)", "signs": "differ, but only by RPBE's"}, "clean": {"rev-vdW-DF2": -1.61, "r²SCAN+rVV10": -1.56, "optB88-vdW": -1.66, "RPBE": -0.81}}, "top_above_the_products_eV": {"covered": {"rev-vdW-DF2": 2.36, "r²SCAN+rVV10": 2.71, "optB88-vdW": 2.46, "RPBE": 2.45, "range": "0.35 eV, 14% of their mean size (0.35 eV without RPBE)"}, "clean": {"rev-vdW-DF2": 2.81, "r²SCAN+rVV10": 3.08, "optB88-vdW": 2.8, "RPBE": 2.69}}, "reaction_energy_eV": {"covered": {"rev-vdW-DF2": -2.19, "r²SCAN+rVV10": -2.44, "optB88-vdW": -2.3, "RPBE": -2.23, "range": "0.25 eV, 11% of their mean size (0.25 eV without RPBE)", "signs": "agree"}, "clean": {"rev-vdW-DF2": -2.72, "r²SCAN+rVV10": -2.93, "optB88-vdW": -2.72, "RPBE": -2.58}}, "rise_of_the_top_from_the_clean_face_eV": {"rev-vdW-DF2": 0.75, "r²SCAN+rVV10": 0.75, "optB88-vdW": 0.72, "RPBE": 1.13, "range": "0.41 eV, 49% of their mean size (0.03 eV without RPBE)", "signs": "agree"}, "rates": {"about": "By transition-state theory, at kT/h over the highest in free energy of the top and the two sides, with no tunnelling, diffusion or count of equivalent paths. Where two fragments meet, a constant is per site, and is to be multiplied by both coverages. The adsorbate's atoms vibrate harmonically on a rigid slab, with imaginary modes and those under 50 cm⁻¹ raised to that, which understates the entropy of what is loosely bound. They leave out the layer's own vibrations and the entropy of its arrangements.", "°C": [200, 300, 400], "forward": {"rev-vdW-DF2_zero_point_change_to_the_top_eV": -0.03, "rev-vdW-DF2_prefactor_over_the_top_at_300_°C_per_s": "7.0e+12", "log10_rate_constant_per_s": {"rev-vdW-DF2": [11.3, 11.6, 11.8], "r²SCAN+rVV10": [10.3, 10.7, 11.1], "optB88-vdW": [11.5, 11.7, 11.9], "RPBE": [10.8, 11.2, 11.4], "range": [1.2, 1.0, 0.8], "range_without_RPBE": [1.2, 1.0, 0.8]}}, "backward": {"rev-vdW-DF2_zero_point_change_to_the_top_eV": -0.03, "rev-vdW-DF2_prefactor_over_the_top_at_300_°C_per_s": "1.0e+13", "log10_rate_constant_per_s": {"rev-vdW-DF2": [-11.9, -7.5, -4.4], "r²SCAN+rVV10": [-15.6, -10.6, -7.0], "optB88-vdW": [-12.9, -8.4, -5.1], "RPBE": [-12.8, -8.3, -5.1], "range": [3.7, 3.1, 2.6], "range_without_RPBE": [3.7, 3.1, 2.6]}}, "from_the_gas": {"about": "Of an ideal gas that is trapped at every collision, and then either leaves or takes this step, on 15 sites a nm². It assumes a free way to where the path begins, which may be a ready hole in the layer, so the real chance may be orders of magnitude lower.", "collisions_per_site_and_s_at_10_Pa": [14000.0, 13000.0, 12000.0], "log10_chance_per_collision_if_the_way_in_is_free": {"rev-vdW-DF2": [0.0, 0.0, 0.0], "r²SCAN+rVV10": [0.0, 0.0, 0.0], "optB88-vdW": [0.0, 0.0, 0.0], "RPBE": [-7.8, -7.1, -6.6], "range": [7.8, 7.1, 6.6], "range_without_RPBE": [0.0, 0.0, 0.0]}}}, "in_rev-vdW-DF2": {"apart": {"O2*": "O to 2 Rh; O to 1 Rh", "O*": "O to 3 Rh"}, "along_the_path": {"before": {"eV_against_the_top_on_the_structures_mesh": -0.18, "parting_O1–O2_Å": 1.4, "bonded": "O to 1 Rh; O to 2 Rh"}, "top": {"eV_against_the_top_on_the_structures_mesh": 0.0, "parting_O1–O2_Å": 1.71, "bonded": "O to 1 Rh; O to 2 Rh"}, "after": {"eV_against_the_top_on_the_structures_mesh": -1.02, "parting_O1–O2_Å": 3.06, "bonded": "O to 1 Rh; O to 3 Rh"}}, "at_the_top": {"bonds_to_the_slab_Å": {"O1–Rh(s)": [1.84], "O2–Rh(s)": [2.01, 2.01]}, "bader_charge_e": -0.85, "bader_charges_e": {"O1": -0.39, "O2": -0.46}, "work_function_eV": {"the_layer_alone": 7.07, "with_it": 7.06}, "wavenumbers_cm-1": "395i 240 255 346 493 577", "to_the_nearest_spectators_Å": ["O2–C(l) 2.91", "O2–C(l) 2.92", "O1–C(l) 3.32"], "structure_Å": "O1 0.00 0.00 1.63; O2 1.47 0.85 1.42; Rh(s) -0.47 -0.28 -0.13; Rh(s) 2.21 -0.25 -0.10; Rh(s) 0.91 2.02 -0.11; C(l) 2.22 -1.96 1.33; C(l) -0.60 2.90 1.34; C(l) -0.49 -3.27 1.37"}}, "notes": ["In RPBE the reactant lies above the free molecule at this structure, so barriers and rates from that state mean little there."], "doubts": ["The barrier to getting through the layer from the gas has no estimate here, and may be what limits this step.", "Some of these results are doubtful; see the notes after them."], "notes_on_the_results": {"doubts": ["In rev-vdW-DF2 1 of 3 starts of O2* on the clean face didn't stay as they were. The lowest of those became 2 O*, 2.59 eV below the given state, which may be short-lived."]}, "run_times": ["a search for a fragment's layers with the learned potential PET-MAD (104 atoms): 1,546 s on 16 vCPUs (AMD EPYC).", "anneals by molecular dynamics, and relaxations with a learned potential, and not DFT (84 atoms): 80 s on one shared H100.", "relaxations with a learned potential, and not DFT (84 atoms): 2 s on one shared H100.", "rev-vdW-DF2 relaxation of a slab in our DFT code, 4 runs (84 atoms): 51 to 101 s each on 16 vCPUs (AMD EPYC).", "rev-vdW-DF2 single point on a slab in our DFT code, with a search for lower electronic states, 4 runs (84 to 86 atoms): 41 to 308 s each on 16 vCPUs (AMD EPYC, Intel Xeon).", "a search for a fragment's poses with the learned potential PET-MAD (66 atoms): 126 s on 16 vCPUs (AMD EPYC).", "a search for a step's saddles with the learned potential PET-MAD, 2 runs (66 to 86 atoms): 215 to 1,352 s each on 16 vCPUs (AMD EPYC, Intel Xeon).", "a search for a fragment's poses among spectators with the learned potential PET-MAD (86 atoms): 302 s on 16 vCPUs (AMD EPYC).", "rev-vdW-DF2 search for a saddle and its ends in our DFT code, with the learned potential PET-MAD choosing the steps (86 atoms): 666 s on 16 vCPUs (AMD EPYC).", "r²SCAN+rVV10 single point on a slab in our DFT code, with a search for lower electronic states, 2 runs (84 to 86 atoms): 127 to 301 s each on 16 vCPUs (AMD EPYC, Intel Xeon).", "optB88-vdW single point on a slab in our DFT code, with a search for lower electronic states, 2 runs (84 to 86 atoms): 59 to 64 s each on 16 vCPUs (AMD EPYC).", "RPBE single point on a slab in our DFT code, with a search for lower electronic states, 2 runs (84 to 86 atoms): 42 to 76 s each on 16 vCPUs (AMD EPYC, Intel Xeon).", "rev-vdW-DF2 force constants of an adsorbate by finite differences in our DFT code (86 atoms): 156 s on 16 vCPUs (AMD EPYC)."]}